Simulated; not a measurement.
{"material": "amorphous SiO₂/largely crystalline HfO₂ with an oxide layer of 75% B and 25% Ba", "family": "dipole layers between amorphous silica and largely crystalline hafnia", "design": {"dopant": "B", "codopant": "Ba", "share": 25}, "added_cations_1e14_per_cm2": {"B": 5.44, "Ba": 1.81}, "method": "Learned potentials made this structure. NEP89 quenched the two films, and PET-MAD relaxed them, and then, with every mass set to 25 u, melted the middle of the stack at 5000 K, held it at 3200 K for 4.5 ps, cooled it to 1400 K in 9 ps and then to 100 K, and relaxed it. r²SCAN at 500 eV (PAW, Γ point, dipole correction) then relaxed it for up to 12 steps, towards 0.12 eV/Å. Atoms tagged 0 stayed where the potentials put them, and those tagged 2 moved as one body. The undoped stacks' and crystalline oxides' values were calculated beforehand in the DFT code, with the same PAW files. A threshold shift is the vacuum step of a blank, which is the same stack with a layer of HfO₂, less this stack's.", "check_against_measurements": "This method missed its check: for six elements, differences between mean shifts were 0.32 V off, where 0.25 was allowed and predicting no change gives 0.44. That supports a large change's direction, and not its size. The other quantities are unchecked. No measured shift was compared for B. No measured shift was compared for Ba.", "limits": "There is no silicon channel, gate metal or fixed charge, and the layer was put at the interface by hand. The potentials have no explicit long-range electrostatics. PET-MAD's energies favour large dipoles more than r²SCAN's do, so it probably exaggerates differences between layers. The slab's free faces can set its gap. The melt's height is fixed by an assumed volume for each oxide, which the added thickness mostly repeats.", "note": "This is one small glass. Its step scatters from glass to glass by 0.6 to 1.2 V, depending on the layer, so only the mean of many is a prediction. A state's shares are as the DFT code divides it among the atoms, and another division would give other shares.", "zero_of_the_shifts": "The blank only adds HfO₂ to HfO₂, which should shift nothing, yet its vacuum step lies 0.26 ± 0.05 V from that of the stack with no layer, for an unknown cause. So the zero of these shifts is unsure by about that much, and those from the blank were mostly more negative than the measured ones.", "threshold_shift_of_all_cells_V": {"mean": -0.662, "standard_error": 0.083, "cells": 128, "mean_from_the_stack_with_no_layer": -0.397}, "r2SCAN": {"vacuum_step_hafnia_less_silica_eV": -0.236, "slab_gap_eV": 4.218, "highest_filled_state_shares": {"Si": 0.0, "O": 0.96, "Hf": 0.04, "Ba": 0.0, "B": 0.0}, "lowest_empty_state_shares": {"Si": 0.11, "O": 0.61, "Hf": 0.2, "Ba": 0.05, "B": 0.03}, "threshold_shift_V": -1.38, "largest_force_left_eV_per_angstrom": 0.061, "dopants": {"B": {"effective_coordination_number": 2.95, "oxygen_bond_angstrom": 1.373, "share_of_its_oxygens_on_Si": 0.19, "share_of_its_oxygens_on_Hf": 0.69}, "Ba": {"effective_coordination_number": 4.79, "oxygen_bond_angstrom": 2.746, "share_of_its_oxygens_on_Si": 0.27, "share_of_its_oxygens_on_Hf": 0.55}}, "Si_O_Si_bridges": 46, "oxygens_on_one_Si": 4, "O_O_bonds": 0}, "structure_from_the_learned_potentials": {"cell_angstrom": [10.5, 10.5, 29.0], "elements": "Si O Si O O O O O O Si O O O O Si Si O Si O Si O O O O Si O Si Si O O Si O O Si Si Si O O O Si O Si O O O Si Si Si Si O O O O O O O O O O O Si Si O O Si O O Si O O O O Hf O O O O O O O O O O O Hf Hf Hf O Hf O O O O O Hf Hf O O Hf O Hf O O O Hf O O O O Hf Hf O O Hf O O O O Hf Hf O O Hf Hf O O Hf O O Hf O O O Hf Hf O O O Hf O Hf O Hf O O Ba O O O Ba B O O B O O O B B B B O O", "tags": "1110101011001010111000011000011000001001101011011110011011100010000111001111212221121112122211122121222212112221222121112112111221111221122122221111111111111111111", "positions_angstrom": [[5.014, 9.462, 11.619], [10.392, 1.171, 10.488], [2.343, 8.632, 11.579], [9.895, 1.526, 6.246], [6.152, 2.701, 12.376], [2.95, 8.216, 5.524], [3.817, 8.581, 12.341], [3.954, 6.67, 8.949], [8.742, 2.398, 12.312], [9.712, 1.132, 11.965], [7.539, 0.433, 5.478], [5.524, 9.154, 5.449], [1.459, 7.287, 11.756], [8.316, 4.594, 7.89], [7.799, 9.254, 11.502], [4.426, 3.384, 8.772], [3.491, 2.662, 12.565], [7.224, 4.508, 9.047], [2.039, 2.574, 10.41], [0.412, 2.685, 6.789], [1.203, 8.597, 7.435], [1.874, 0.763, 8.414], [1.94, 2.366, 6.373], [7.347, 5.92, 9.863], [8.225, 6.118, 11.214], [10.326, 4.081, 6.224], [7.068, 9.426, 5.919], [8.041, 10.284, 8.519], [0.317, 2.795, 8.418], [5.229, 8.732, 10.179], [2.366, 3.548, 11.675], [9.375, 7.399, 7.47], [2.1, 6.208, 7.018], [9.219, 7.242, 5.852], [4.06, 9.236, 6.179], [2.875, 1.327, 7.224], [0.921, 3.704, 12.451], [3.12, 4.274, 8.444], [8.546, 5.795, 5.527], [7.536, 3.35, 11.771], [6.428, 9.375, 12.372], [1.636, 7.568, 6.246], [8.123, 7.674, 11.633], [5.764, 4.244, 8.419], [7.575, 3.35, 10.155], [4.755, 2.139, 11.693], [8.265, 1.59, 6.355], [4.044, 8.277, 9.172], [0.529, 6.739, 10.527], [4.719, 2.846, 10.258], [7.635, 9.915, 10.023], [0.289, 7.352, 5.319], [3.415, 0.221, 6.18], [9.808, 5.824, 11.052], [2.708, 8.798, 9.992], [9.588, 9.929, 8.183], [3.032, 3.646, 16.318], [4.656, 0.532, 11.542], [8.874, 10.243, 12.145], [7.849, 1.303, 7.933], [10.303, 8.498, 8.233], [2.657, 5.803, 8.493], [1.37, 5.922, 9.451], [7.112, 9.356, 7.551], [8.732, 4.411, 6.346], [4.313, 8.902, 7.73], [8.168, 8.371, 5.318], [1.027, 1.773, 9.452], [0.182, 0.9, 13.274], [10.418, 8.063, 9.789], [4.19, 2.051, 7.869], [7.878, 3.098, 5.853], [4.18, 10.188, 18.34], [7.664, 0.308, 19.817], [0.469, 0.581, 20.024], [8.492, 7.013, 15.771], [0.846, 4.259, 23.681], [4.542, 0.709, 20.033], [4.348, 4.259, 23.681], [0.847, 9.508, 23.682], [9.599, 1.85, 21.672], [5.603, 0.991, 17.738], [5.401, 7.41, 15.096], [7.848, 9.507, 23.681], [6.815, 8.123, 16.439], [1.848, 2.789, 17.801], [6.043, 7.293, 19.61], [4.349, 9.508, 23.681], [2.767, 7.168, 19.485], [6.098, 9.825, 21.862], [6.096, 1.852, 21.672], [9.599, 9.825, 21.861], [7.767, 5.841, 20.013], [8.092, 9.527, 15.782], [9.608, 5.336, 16.055], [2.597, 8.357, 23.252], [4.344, 7.068, 23.619], [1.138, 3.517, 19.461], [9.599, 3.108, 23.254], [0.879, 6.456, 19.991], [4.348, 5.693, 22.151], [7.85, 4.258, 23.682], [7.85, 7.066, 23.622], [4.349, 1.818, 23.629], [9.549, 7.056, 19.468], [2.598, 4.577, 21.863], [4.461, 8.501, 19.542], [8.168, 2.915, 19.215], [9.599, 4.572, 21.859], [6.098, 3.108, 23.255], [9.599, 8.357, 23.253], [9.968, 8.55, 18.118], [0.848, 7.066, 23.626], [4.35, 0.446, 22.156], [2.592, 7.103, 21.668], [4.407, 6.031, 19.993], [0.849, 1.817, 23.627], [1.938, 4.585, 14.375], [7.424, 4.624, 18.282], [9.938, 8.616, 15.759], [2.6, 1.855, 21.674], [0.298, 10.29, 16.291], [10.04, 2.406, 19.726], [2.598, 3.11, 23.256], [4.644, 8.862, 16.675], [2.269, 8.988, 18.619], [0.778, 10.213, 18.233], [6.099, 4.575, 21.864], [6.099, 7.101, 21.67], [6.144, 1.874, 19.39], [5.757, 3.68, 18.718], [2.57, 0.934, 17.867], [9.422, 5.602, 18.085], [7.849, 0.443, 22.154], [0.848, 5.695, 22.152], [6.682, 9.132, 18.3], [10.058, 4.758, 14.129], [7.848, 1.816, 23.624], [0.85, 0.445, 22.155], [0.017, 1.802, 17.834], [7.85, 5.692, 22.152], [9.601, 7.1, 21.67], [6.098, 8.358, 23.252], [2.599, 9.829, 21.864], [0.741, 3.895, 16.339], [4.274, 5.615, 13.454], [8.111, 4.067, 16.425], [6.542, 6.524, 17.764], [1.573, 9.9, 12.187], [8.891, 1.576, 15.717], [2.079, 6.928, 16.444], [2.518, 6.431, 17.612], [7.935, 8.419, 20.041], [0.656, 10.058, 13.212], [0.19, 9.05, 13.949], [0.742, 6.92, 16.047], [3.027, 7.418, 15.506], [0.727, 4.379, 13.621], [7.502, 9.528, 19.36], [4.301, 7.908, 15.765], [1.953, 4.073, 15.655], [3.063, 4.942, 11.447], [7.634, 4.937, 12.232]]}, "structure_after_r2SCAN": {"cell_angstrom": [10.5, 10.5, 29.0], "elements": "Si O Si O O O O O O Si O O O O Si Si O Si O Si O O O O Si O Si Si O O Si O O Si Si Si O O O Si O Si O O O Si Si Si Si O O O O O O O O O O O Si Si O O Si O O Si O O O O Hf O O O O O O O O O O O Hf Hf Hf O Hf O O O O O Hf Hf O O Hf O Hf O O O Hf O O O O Hf Hf O O Hf O O O O Hf Hf O O Hf Hf O O Hf O O Hf O O O Hf Hf O O O Hf O Hf O Hf O O Ba O O O Ba B O O B O O O B B B B O O", "tags": "1110101011001010111000011000011000001001101011011110011011100010000111001111212221121112122211122121222212112221222121112112111221111221122122221111111111111111111", "positions_angstrom": [[5.085, 9.449, 11.594], [10.455, 1.162, 10.48], [2.411, 8.653, 11.57], [9.895, 1.526, 6.246], [6.221, 2.649, 12.334], [2.95, 8.216, 5.524], [3.889, 8.572, 12.325], [3.954, 6.67, 8.949], [8.815, 2.382, 12.267], [9.79, 1.114, 11.96], [7.539, 0.433, 5.478], [5.524, 9.154, 5.449], [1.486, 7.334, 11.756], [8.316, 4.594, 7.89], [7.87, 9.251, 11.51], [4.426, 3.384, 8.772], [3.548, 2.585, 12.537], [7.226, 4.502, 9.049], [2.07, 2.658, 10.396], [0.412, 2.685, 6.789], [1.203, 8.597, 7.435], [1.874, 0.763, 8.414], [1.94, 2.366, 6.373], [7.356, 5.905, 9.88], [8.26, 6.099, 11.218], [10.326, 4.081, 6.224], [7.068, 9.426, 5.919], [8.041, 10.284, 8.519], [0.317, 2.795, 8.418], [5.291, 8.69, 10.164], [2.526, 3.597, 11.676], [9.375, 7.399, 7.47], [2.1, 6.208, 7.018], [9.219, 7.242, 5.852], [4.06, 9.236, 6.179], [2.875, 1.327, 7.224], [1.112, 3.839, 12.477], [3.12, 4.274, 8.444], [8.546, 5.795, 5.527], [7.594, 3.317, 11.749], [6.491, 9.389, 12.365], [1.636, 7.568, 6.246], [8.136, 7.656, 11.637], [5.764, 4.244, 8.419], [7.61, 3.341, 10.133], [4.817, 2.106, 11.666], [8.265, 1.59, 6.355], [4.081, 8.266, 9.171], [0.556, 6.76, 10.543], [4.763, 2.808, 10.229], [7.672, 9.929, 10.037], [0.289, 7.352, 5.319], [3.415, 0.221, 6.18], [9.842, 5.828, 11.05], [2.76, 8.802, 9.982], [9.588, 9.929, 8.183], [3.596, 3.964, 16.17], [4.721, 0.505, 11.471], [8.996, 10.194, 12.143], [7.849, 1.303, 7.933], [10.303, 8.498, 8.233], [2.657, 5.803, 8.493], [1.403, 5.921, 9.486], [7.112, 9.356, 7.551], [8.732, 4.411, 6.346], [4.313, 8.902, 7.73], [8.168, 8.371, 5.318], [1.07, 1.809, 9.465], [0.304, 0.967, 13.237], [10.432, 8.063, 9.784], [4.19, 2.051, 7.869], [7.878, 3.098, 5.853], [4.944, 10.462, 18.428], [8.414, 0.572, 19.894], [1.24, 0.85, 20.105], [9.138, 7.259, 15.896], [1.619, 4.536, 23.781], [5.291, 0.969, 20.116], [5.121, 4.536, 23.781], [1.62, 9.785, 23.782], [10.372, 2.126, 21.772], [6.372, 1.268, 17.826], [6.05, 7.589, 15.154], [8.62, 9.784, 23.781], [7.455, 8.334, 16.543], [2.538, 3.064, 17.779], [6.782, 7.584, 19.729], [5.122, 9.784, 23.782], [3.522, 7.443, 19.587], [6.871, 10.102, 21.962], [6.869, 2.129, 21.772], [10.372, 10.101, 21.961], [8.522, 6.116, 20.126], [8.761, 9.768, 16.002], [10.218, 5.582, 16.168], [3.37, 8.634, 23.352], [5.117, 7.344, 23.719], [1.898, 3.779, 19.462], [10.372, 3.385, 23.354], [1.636, 6.723, 20.096], [5.121, 5.969, 22.251], [8.623, 4.535, 23.782], [8.623, 7.343, 23.722], [5.122, 2.095, 23.729], [10.308, 7.313, 19.578], [3.37, 4.854, 21.963], [5.199, 8.782, 19.656], [8.93, 3.169, 19.317], [10.372, 4.849, 21.959], [6.871, 3.384, 23.355], [10.372, 8.634, 23.353], [10.746, 8.816, 18.234], [1.621, 7.343, 23.726], [5.122, 0.722, 22.256], [3.365, 7.38, 21.768], [5.163, 6.312, 20.081], [1.622, 2.094, 23.728], [2.321, 4.754, 14.279], [8.135, 4.885, 18.446], [10.59, 8.854, 15.971], [3.373, 2.132, 21.774], [1.036, 10.522, 16.366], [10.814, 2.665, 19.82], [3.371, 3.386, 23.356], [5.332, 9.075, 16.744], [3.038, 9.263, 18.693], [1.557, 10.49, 18.31], [6.872, 4.852, 21.964], [6.872, 7.377, 21.77], [6.895, 2.131, 19.504], [6.482, 3.941, 18.872], [3.325, 1.233, 17.913], [10.146, 5.866, 18.191], [8.622, 0.719, 22.254], [1.62, 5.971, 22.252], [7.365, 9.396, 18.415], [10.438, 5.007, 14.197], [8.621, 2.093, 23.724], [1.622, 0.722, 22.255], [0.746, 2.049, 17.916], [8.623, 5.968, 22.252], [10.374, 7.377, 21.77], [6.871, 8.634, 23.352], [3.372, 10.106, 21.965], [1.295, 4.075, 16.331], [4.617, 5.805, 13.494], [8.744, 4.327, 16.577], [7.246, 6.779, 17.888], [1.696, 9.984, 12.104], [9.473, 1.806, 15.928], [2.752, 7.152, 16.55], [3.214, 6.688, 17.721], [8.705, 8.691, 20.101], [0.883, 10.172, 13.209], [0.598, 9.201, 14.06], [1.416, 7.128, 16.149], [3.69, 7.629, 15.594], [1.049, 4.567, 13.628], [8.237, 9.794, 19.439], [4.974, 8.107, 15.839], [2.444, 4.287, 15.571], [3.329, 4.94, 11.47], [7.683, 4.906, 12.232]]}, "run_times": ["melt and quench of 2 cells with the learned potential PET-MAD, 64 runs (163 atoms): 2,264 to 5,945 s each on 4 vCPUs (AMD EPYC, Intel Xeon).", "r²SCAN relaxation, 128 runs (163 atoms): 100 to 1,123 s each on 16 vCPUs (AMD EPYC, Intel Xeon).", "HSE06 single point, 4 runs (163 atoms): 363 to 443 s each on 16 vCPUs (AMD EPYC)."]}